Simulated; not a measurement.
{"formula": "Cr3GeC", "space_group": "Cmcm", "property": "phonon-limited electrical resistivity", "method": {"name": "An attempt at harmonic phonons and their coupling to each spin's electrons by linear response in PBEsol, without spin–orbit coupling, and then at the Boltzmann equation with the spins held as they came out, whose result our own script scales to the converged plasma energies", "program": "dft"}, "notes": ["Magnons and disorder of the spins are left out. They add to the resistivity and mix the two spins' currents, the more so the nearer the ordering temperature is, which isn't calculated here.", "These numbers are for spins that are held in order, which can itself make directions differ. If the real crystal orders only below 300 K, or not at all, then at 300 K its current isn't polarised, and any disordered moments may scatter more than the phonons do.", "It's in PBEsol since we don't run r²SCAN's linear response on magnets.", "The remaining notes are on the crystal's structure and ground state.", "r²SCAN can give a metal moments that are too large, or that the real one lacks, and can choose the wrong order."], "caution": "Some of these results are doubtful; see the notes after them.", "values": {"resistivity_300K_microohm_cm": null}, "structure": {"cell": {"a": 2.879, "b": 10.41, "c": 7.877}, "sites": [["Cr", "4c", 0, 0.0318, 0.25], ["Cr", "8f", 0, 0.3734, 0.0465], ["Ge", "4c", 0, 0.739, 0.25], ["C", "4a", 0, 0, 0]], "relaxed_in": "r²SCAN", "starting_structure": "a calculated one from the Materials Project"}, "ground_state": {"method": "r²SCAN", "program": "dft", "energy_above_hull_meV_per_atom": 0, "magnetic_order": "antiferromagnetic"}, "notes_on_the_results": {"notes": ["No value is given. PBEsol loses or turns 70% of its moments, so the response would be of another state than the ground state's. Either state may be the real one.", "The run's numbers follow all the same. They may be far off.", "The DFT code relaxed the crystal again in PBEsol, starting from the ground state's magnetic order, where its volume is 7.6% smaller and its cell's proportions change by 2%. The moments within its atoms' spheres are 71% below the ground state's. Linear response gave its harmonic phonons and their coupling to each spin's electrons, on a mesh that stands for a supercell 11 Å wide.", "With the spins held as they came out, the Boltzmann equation gives a perfect crystal 89.1 μΩ cm from phonons at 300 K, as the inverse of its mean conductivity. It is 54.6 along a, 156 along b and 112 along c. The mean free path, weighted by the current, is 1.86 nm. That is so short that a real crystal's resistivity would begin to saturate.", "Carriers, in PBEsol: those of each spin have a plasma energy of 1.99 eV and 0.52 states per eV per atom, with λ = 0.65 and λ_tr = 0.70. λ_tr counts each collision by how much it turns the current.", "The two spins conduct alike along every direction, so the current isn't polarised.", "By Drude's formula, the resistivity is scaled from the plasma energies on the Fermi surface's mesh to the converged ones. On half as many points along each axis of that mesh, it differs by up to 6%. For any spin that carries much of the current, the full mesh's density of states is within 3% of the converged one. The phonons' own mesh wasn't refined. At q = (0, 0, 0.5), q = (0, 0.5, 0), q = (0, 0.5, 0.5), q = (0.5, 0, 0), q = (0.5, 0, 0.5) and q = (0.5, 0.5, 0) in the reciprocal axes of the cell that is given, where a distortion would double the magnetic cell, the phonons are merely interpolated, so an instability there could be missed."], "on_the_method": {"known_error": "It leaves out magnons and disorder of the spins, and in our tests it gave 0.24 to 0.79 times the measured resistivities of seven magnets that are ordered at 300 K, and Fe's current a polarisation of 21%, against 77% measured in a film (arXiv:2412.20531). Those runs had passed the checks that this one failed."}}, "run_times": {"this_property": ["PBEsol single point (20 atoms, 48 k-points, spin-polarised): 15 s on 4 vCPUs (AMD EPYC).", "PBEsol single point (20 atoms, 420 k-points, spin-polarised): 20 s on 16 vCPUs (AMD EPYC).", "PBEsol relaxation (20 atoms, 168 k-points, spin-polarised, 7 steps): 21 s on 16 vCPUs (AMD EPYC).", "PBEsol DFPT electron–phonon coupling with its ground state and Boltzmann resistivity (20 atoms, 162 k-points, 6-point q-mesh, 3,072-point fine k- and q-mesh, spin-polarised): 3.5 h on 60 vCPUs (Intel Xeon).", "Together these used 211 vCPU-hours."]}}